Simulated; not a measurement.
{"formula": "Tm6SeO12", "space_group": "R-3", "property": "relaxed structure and formation energy", "method": {"name": "r²SCAN", "program": "our DFT code", "known_error": "On compounds of trivalent lanthanides with 4f in the core in our tests, it missed measured volumes by 1.5% and five formation enthalpies by 0.1 eV per atom on average. Its competing phases and elements may have used any of our builds. Put on one zero, their energies agreed within 0.13 meV per atom in nine of ten, but about one magnetic run in fifty ended in another state."}, "notes": ["A learned potential took the relaxation's first steps, and DFT finished it. No distortion of lower symmetry was looked for, except any that an order of spins or orbitals brings, so the crystal may be unstable against one.", "The hull is built from a list of measured and predicted phases of these elements, in the same method. Most of those were relaxed by a learned potential and then loosely by DFT, which in a few left the potential's cell as it was.", "A label such as O1 counts that element's sites, in the structure's order.", "Our list of phases has no other structure of this formula, so none was compared.", "Tm is calculated as trivalent, with its 4f electrons held in the core, so their moment and levels are left out. Its PAW file is pslibrary's, regenerated with an added f projector that was set by agreement with VASP.", "Holding 4f in the core leaves false steps in formation energy from one lanthanide to the next. In our tests against measurement, and relative to La₂O₃, the sesquioxides in plain r²SCAN are bound too weakly by 0.4 eV for each Pr, 0.25 for Nd and 0.1 for Sm, and too strongly by up to 0.1 for Tb to Er and 0.2 for Tm. Gd's and Lu's, with 4f in the valence, are 0.15 and 0.2 too weak on that scale. The steps are smaller in alloys. The energy above the hull mostly cancels these steps. A frozen 4f shell overstates the lanthanides' contraction. In our r²SCAN tests against measured cells, insulators' volumes were typically 2% too large with Pr or Nd and 1 to 2% too small with Dy to Tm, against 0.5% too large with Y, La or Lu. Tm's empty 4f level may really lie below the conduction band, and narrow the gap.", "The gap in r²SCAN is usually too narrow, unless a real 4f level lies inside it."], "structure": {"cell": {"a": 9.496, "c": 9.11}, "sites": [["Tm", "18f", 0.044, 0.2555, 0.6441], ["Se", "3a", 0, 0, 0], ["O", "18f", 0.0333, 0.2255, 0.4024], ["O", "18f", 0.0433, 0.1799, 0.8911]], "relaxed_in": "r²SCAN", "before_relaxation": {"source": "a calculated one from the Alexandria database", "space_group": "R-3", "cell": {"a": 9.59, "c": 9.208}, "sites": [["Tm", "18f", 0.0437, 0.2552, 0.6437], ["Se", "3a", 0, 0, 0], ["O", "18f", 0.033, 0.2253, 0.4023], ["O", "18f", 0.0429, 0.1812, 0.8909]]}}, "values": {"formation_energy_eV_per_atom": -3.352, "energy_above_hull_meV_per_atom": 0, "band_gap_eV": 2.68, "gap_is_direct": false, "least_direct_gap_eV": 2.83, "density_g_per_cm3": 9.0, "volume_Å3_per_atom": 12.48, "magnetic_order_without_4f_moments": "none", "dimensions_of_bonding": 3, "is_polar": false, "nearest_neighbours_Å": {"Se–O": 1.84, "Tm–O": 2.13}, "neighbours": {"Tm": "7 O at 2.13 to 2.57 Å", "Se": "6 O at 1.84 Å [SeO₆ octahedron, angles 86 to 94°]", "O1": "4 Tm (1 at 2.13, 1 at 2.17 and 2 at 2.22 Å)", "O2": "1 Se at 1.84 Å and 3 Tm (1 at 2.36, 1 at 2.41 and 1 at 2.57 Å)"}, "shortest_distances_of_other_pairs_Å": {"Tm–Tm": 3.46}, "lowest_mixture_of_other_formulas": [{"formula": "Tm2O3", "space_group": "Ia-3", "share_of_atoms": 0.702, "formation_energy_eV_per_atom": -4.015, "structure_is_from": "the Materials Project"}, {"formula": "Tm2(SeO4)3", "space_group": "R-3c", "share_of_atoms": 0.298, "formation_energy_eV_per_atom": -1.752, "structure_is_by_analogy": true}], "energy_above_that_mixture_meV_per_atom": -12}, "notes_on_the_results": {"notes": ["Through its 7 O, Tm shares edges with 8 Tm and 1 Se, and corners with 2 Tm and 1 Se. Through its 6 O, Se shares edges with 6 Tm, and corners with 6 Tm.", "The formation energy is relative to hcp Tm (taken without spin, though weak 5d moments would lower that metal by about 25 meV per atom in r²SCAN with 4f frozen), trigonal Se and O₂ molecules.", "The relaxed crystal is itself among the listed phases, one from Alexandria.", "No moments survive from a start with parallel spins.", "The band gap is indirect, from a point near k = (0.43, −0.4, 0.24) to Γ. The least direct gap lies at Γ. Here k is in the reciprocal axes of the conventional cell."]}, "run_times": {"relaxation_and_ground_state": ["The learned potential PET-OMat, first guess at the structure, which DFT may not use (19 atoms): 10 s on 4 vCPUs (AMD EPYC).", "Our DFT code, r²SCAN single point, 2 runs (19 atoms): 19 s (54 k-points, spin-polarised) and 35 s (160 k-points) on 4 vCPUs (Intel Xeon).", "Our DFT code, r²SCAN relaxation (19 atoms, 54 k-points, 7 steps): 6 s on 16 vCPUs (AMD EPYC).", "Our DFT code, r²SCAN single point with band energies (19 atoms, 54 k-points, bands at 63 k-points): 10 s on 16 vCPUs (Intel Xeon).", "Our DFT code, r²SCAN single point with band energies (19 atoms, 54 k-points, bands at 18 k-points): 34 s on 4 vCPUs (Intel Xeon).", "Together these used 11 vCPU-minutes."]}}